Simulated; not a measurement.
{"formula": "Na10Be4Si4O17", "space_group": "P-43m", "property": "orbital make-up of the electronic states", "method": {"name": "r²SCAN, with Löwdin's projections of the states", "program": "our DFT code", "known_error": "In our tests on 61 crystals, our DFT code and VASP agreed within 0.05 eV on a centre and 1 point on a share nine times in ten, but another choice of orbitals often changes a share by 10 to 60% of itself, and typically moves a centre by 0.1 eV, or by 0.3 for an early metal's d and 0.7 for a metal's p."}, "notes": ["Our DFT code projects the states on free atoms' orbitals, made orthogonal by Löwdin's method, and our own script averages over energy, so counts and shares are approximate.", "A shell's centre is the mean energy of the middle 80% of its filled states, over all its element's atoms, and its marks are the means around their 10% and 90% points. Its count includes its share of the bonds, so a formally empty shell has one too.", "What a shell has below the lowest energy that is counted, as in the 2s bands of N, O and F, is left out, so its count can be short.", "Energies are from the valence-band top, and states are counted down to −12 eV. A shell may have gaps between its marks, so its centre is a mean and needn't be a level. Weight in a distant band can pull a mark far out, and the centre too.", "The shares of the highest filled and the lowest empty state are means over any states that are degenerate with them. Those within 0.3 eV can differ, since a flatter band nearby can outweigh that state.", "The remaining notes are on the crystal's structure and ground state.", "The gap in r²SCAN is typically 20 to 30% too narrow, by our tests."], "caution": "Some of these results are doubtful; see the notes after them.", "values": {"filled_shells": {"Si 3p": {"electrons_per_atom": 0.9, "centre_eV": -3.89, "lower_mark_eV": -5.1, "upper_mark_eV": -2.0}, "O 2p": {"electrons_per_atom": 5.2, "centre_eV": -2.37, "lower_mark_eV": -5.2, "upper_mark_eV": -0.7}}, "shares_within_0.3_eV_of_the_valence_band_top_percent": {"O 2p": 99, "the rest": 1}, "shares_within_0.3_eV_of_the_conduction_band_bottom_percent": {"O 2p": 3, "the rest": 97}, "shares_of_the_highest_filled_state_percent": {"O 2p": 99, "the rest": 1}, "shares_of_the_lowest_empty_state_percent": {"O 2p": 1, "the rest": 99}}, "structure": {"cell": {"a": 7.254}, "sites": [["Na", "3c", 0, 0.5, 0.5], ["Na", "3d", 0.5, 0, 0], ["Na", "4e", 0.3403, 0.3403, 0.3403], ["Be", "4e", 0.1331, 0.1331, 0.1331], ["Si", "4e", 0.7794, 0.7794, 0.7794], ["O", "1a", 0, 0, 0], ["O", "4e", 0.6526, 0.6526, 0.6526], ["O", "12i", 0.2612, 0.2612, 0.0001]], "relaxed_in": "r²SCAN", "starting_structure": "a calculated one from the Materials Project"}, "ground_state": {"method": "r²SCAN", "program": "our DFT code", "energy_above_hull_meV_per_atom": 3, "magnetic_order": "none"}, "notes_on_the_results": {"notes": ["The rest of the states lies in shells that aren't named, such as most elements' outer s, or in no orbital, as between the atoms. At the conduction-band bottom it is so large that the named shells are a poor description. Most metals' empty p shells aren't projected on, so their neighbours' counts and shares take in part of that weight."]}, "run_times": {"this_property": ["Our DFT code, r²SCAN single point with density of states (35 atoms, 4×4×4 k-mesh, 8×8×8 k-mesh for the density of states): 28 s on 16 vCPUs (AMD EPYC)."]}}